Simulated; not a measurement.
{"formula": "U6Co", "space_group": "I4/mcm", "property": "electric field gradients and quadrupole couplings", "method": {"name": "r²SCAN", "program": "dft", "known_error": "In our tests on 74 crystals, none a known magnet or with a U, 83 quadrupole couplings lay typically 10% from the measured ones, but small ones can be far off, and in four salts with nearly degenerate d orbitals Fe's Mössbauer splittings were mostly 1.6 to 3 times too large."}, "notes": ["The gradients are for atoms at rest. Vzz is the tensor's principal value of largest size. A coupling is the size of eQVzz/h, for the isotope's tabulated quadrupole moment Q (Stone, IAEA, INDC(NDS)-0833, 2021). A site's number counts its element's sites in the structure's order.", "Spin–orbit coupling is left out, which can move the gradients at and beside U. In our tests it moved some heavy elements' by next to nothing, and Bi's in Bi₂Se₃ by over half.", "The remaining notes are on the crystal's structure and ground state.", "r²SCAN puts the magnetic metals Cr, Fe and Co too low in energy beside many of their compounds, so one that has been made can seem unstable, most of all where that element is among its competing phases.", "A partly filled 5f shell has several states in r²SCAN, and a calculation can end in one that is up to 0.1 eV per atom above the lowest, with another gap and another ranking of the magnetic orders. In our tests, r²SCAN's volumes for metals with moments on uranium ran from 4% too small to 7% too large.", "DFT can miss strong correlation in the 5f bands of uranium, so the real states at the Fermi level may be quite different.", "r²SCAN can give a metal moments that are too large, or that the real one lacks, and can choose the wrong order."], "caution": "Some of these results are doubtful; see the notes after them.", "values": {"sites": {"U1": {"Vzz_1e21_V_per_m2": null}, "U2": {"Vzz_1e21_V_per_m2": null}, "Co": {"Vzz_1e21_V_per_m2": 3.28, "asymmetry": 0.81, "Vzz_axis": "at right angles to c", "isotope": "59Co", "quadrupole_coupling_size_MHz": 33.3, "highest_NQR_line_MHz": 6.63}}}, "structure": {"cell": {"a": 10.193, "c": 5.189}, "sites": [["U", "8h", 0.0915, 0.5915, 0], ["U", "16k", 0.1072, 0.2151, 0], ["Co", "4a", 0, 0, 0.25]], "relaxed_in": "r²SCAN", "starting_structure": "a calculated one from the Materials Project"}, "ground_state": {"method": "r²SCAN", "program": "dft", "energy_above_hull_meV_per_atom": 40, "magnetic_order": "ferrimagnetic", "kind_of_order_is_decided_in_this_method": false}, "notes_on_the_results": {"notes": ["In 10²¹ V/m², Vzz comes out as −38.6 (asymmetry 0.81) at U1 and −22.8 (asymmetry 0.98) at U2. That isn't given as a value, since the f shell may be partly filled, and this calculation can't be relied on for which of its orbitals are filled.", "By Löwdin's projections, Co's d orbitals hold 7.78 electrons, and dxy + dx²−y² − (dxz + dyz)/2 − dz² is −0.02, with z along the axis of Vzz. These counts move charge from anions to cations, so they compare only between sites with like neighbours, and to about 0.03 electron. A positive imbalance makes Vzz more positive, but uneven p orbitals, which aren't counted, often outweigh it.", "The gradients are those of the magnetic state, whose order, uneven filling of the orbitals or slight distortion can give a site a gradient or an asymmetry that the structure's symmetry forbids. Where it makes a site's atoms differ, the largest is given. Vzz runs from −38.6 to +31.8 at U1 and from −22.8 to −13.0 at U2. An NQR line leaves out the hyperfine field of that order, which would split it.", "Where the asymmetry is near 1, Vzz's sign and axis say little.", "The remaining notes are on the crystal's structure and ground state.", "The ground state's moments on uranium are the spins alone, without the orbital moments that spin–orbit coupling brings. The real moments on uranium, and their order, may be quite different, and in many such metals they vanish.", "The magnetic order is undecided, since the lowest states are too close to rank with confidence.", "In its magnetic order, a distortion strains the crystal by up to 1.5% and shifts atoms by up to 0.03 Å, which is averaged out in the structure that is given."]}, "run_times": {"this_property": ["r²SCAN single point with electric field gradients, 2 runs (14 atoms, spin-polarised): 2.8 min (320 k-points) and 6.4 min (768 k-points) on 16 vCPUs (AMD EPYC).", "r²SCAN single point (14 atoms, 320 k-points, spin-polarised): 3.0 min on 16 vCPUs (AMD EPYC).", "Together these used 3.2 vCPU-hours."]}}